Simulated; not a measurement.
{"formula": "Cu2CdSnTe3S", "space_group": "Cm", "property": "point defect", "of": {"defect": "interstitial H"}, "method": {"name": "r²SCAN+rVV10 supercell at one k-point, searched from several starting structures in PBEsol, corrected for its size, and set against HSE06's band edges", "program": "VASP 6.6.1, with our DFT code for the band edges and the permittivity, and pydefect 0.10.1 for the correction", "known_error": "Hydrogen's levels were 0.07 eV from measured ones on average in eight semiconductors; formation energies were 0.5 eV off for Schottky and Frenkel pairs, nearly all in halides, and a like calculation of neutral oxygen vacancies was 0.8 eV off."}, "notes": ["Charges from +1 to −1 were calculated, in a supercell of 48 atoms whose images lie 11.3 Å apart. There, at one mean-value k-point, away from Γ, VASP relaxed twelve defect structures with PBEsol, and then, with r²SCAN+rVV10, the best at each charge that the defect held. A relaxation stops, often at its first step in the second functional, once it is predicted to gain under 4 meV more in the first or 8 meV in the second, and that gain is counted. One that runs out of steps may have up to 50 meV left. The size correction (after Kumagai and Oba) uses a static permittivity of 12.5 to 14.3 by axis, from our DFT code's perturbation theory with r²SCAN. That functional gives this crystal a direct gap of only 0.22 eV, so the permittivity is a rough one, from a coarse k-mesh that avoids the points of high symmetry.", "H₂ is taken as no richer than at 1000 K and 1 bar, and all else is at 0 K. Steam and hydrogen's other gaseous compounds are counted only as solids at 0 K, so in a crystal that hydrogen reduces easily the true formation energy is higher.", "The remaining notes are on the crystal's structure and ground state.", "The ground state's two gaps alone don't show whether spin–orbit coupling has inverted the bands.", "r²SCAN+rVV10 puts Cu's and Ag's filled d levels too high, so such a compound's gap is typically 0.6 to 1.1 eV too narrow, and can close."], "caution": "Some of these results are doubtful; see the notes after them.", "values": {"host_band_gap_eV": 0.73, "stable_charges": [1, -1], "further_charges_may_be_stable": true, "transition_levels": [{"charges": "+1/-1", "above_valence_band_eV": 0.61, "below_conduction_band_eV": 0.11}], "formation_energy_with_fermi_level_at_valence_band_top_eV": {"+1": 1.16, "-1": 2.39}, "formation_energy_with_fermi_level_in_mid_gap_eV": 1.52, "growth_for_these_energies": {"favours_the_defect": "most", "chemical_potentials_from_elements_at_0_K_eV": {"H": -0.71}, "in_equilibrium_with": ["H₂ gas at 1000 K and 1 bar"]}}, "structure": {"cell": {"a": 8.544, "b": 8.569, "c": 7.3, "beta": 125.2}, "sites": [["Cu", "4b", 0, 0.2241, 0], ["Cd", "2a", 0.4687, 0, 0.4588], ["Sn", "2a", 0.0053, 0, 0.4693], ["Te", "2a", 0.6062, 0, 0.1873], ["Te", "4b", 0.1336, 0.25, 0.763], ["S", "2a", 0.101, 0, 0.2046]], "relaxed_in": "r²SCAN+rVV10", "starting_structure": "a calculated one from the Open Quantum Materials Database"}, "ground_state": {"method": "r²SCAN+rVV10", "program": "our DFT code", "energy_above_hull_meV_per_atom": 32, "magnetic_order": "none"}, "notes_on_the_results": {"notes": ["Aligned by the mean electrostatic potential, HSE06's valence-band top lies 0.44 eV below r²SCAN+rVV10's, and its conduction-band bottom 0.11 eV above r²SCAN+rVV10's, whose gap is 0.18 eV with the supercell's settings. These values leave out spin–orbit coupling, which narrows the ground state's gap by 0.08 eV. Unless it is said below, a deep level stays put while those edges move, so its depth changes by that edge's shift.", "The level (+1/−1) takes more than one electron at once, but there the charge 0 lies 0.10 eV higher by a hydrogen-like estimate, so near that a negative U isn't shown.", "At a charge of +1, it has 1 S at 1.38 Å, and one Cu atom has moved 0.9 Å away from it. At a charge of −1, it has 1 Cu at 1.86 Å and 1 Sn at 1.87 Å.", "The level (+1/−1) lies so near the conduction-band bottom that the charge −1 may not be stable. Only its likeliest places were calculated, so a lower one may have been missed. Only the nearest neighbours are listed, so longer bonds may be left out."]}, "run_times": {"this_property": ["Our DFT code, r²SCAN single point, 2 runs (8 atoms): 8 s (45 k-points) and 16 s (180 k-points) on 4 vCPUs (AMD EPYC).", "Our DFT code, r²SCAN single point with band energies (8 atoms, 5×5×5 k-mesh, bands at 172 k-points): 20 s on 16 vCPUs (AMD EPYC).", "Our DFT code, r²SCAN single point with band energies, 2 runs (8 atoms, 5×5×5 k-mesh): 13 s (bands at 10 k-points) and 15 s (bands at 15 k-points) on 4 vCPUs (AMD EPYC).", "Our DFT code, HSE06 single point with band energies, 2 runs (8 atoms, 75 k-points): 96 s (bands at 5 k-points) and 2.2 min (bands at 3 k-points) on 16 vCPUs.", "Our DFT code, HSE06 single point (8 atoms, 75 k-points): 1.9 min on 16 vCPUs (Intel Xeon).", "Our DFT code, r²SCAN single point with band energies (8 atoms, 100 k-points, bands at 4 k-points): 23 s on 4 vCPUs (Intel Xeon 6975P-C).", "Our DFT code, r²SCAN DFPT permittivity and Born charges with their ground state (8 atoms, 45 k-points): 7.6 min on 4 vCPUs (AMD EPYC 9R45).", "Our DFT code, r²SCAN DFPT Γ-point phonons with their ground state (8 atoms, 45 k-points): 41 min on 4 vCPUs (Intel Xeon 6975P-C).", "pydefect, finite-size charge corrections, 12 runs: 1 to 3 s each on 4 vCPUs (AMD EPYC), summing to 29 s.", "Its runs, timed or not, include those on the perfect crystal, and any on an element, but not those behind its hull of competing phases."]}}